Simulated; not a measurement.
{"formula": "Ba4NiSbO8", "space_group": "Cmmm", "property": "effective masses", "method": {"name": "r²SCAN+U without spin–orbit coupling or phonons, as the bare bands' conductivity masses, averaged over each edge's carriers at 300 K", "program": "The DFT code and BoltzTraP2 26.3.1"}, "notes": ["A carrier's mass is the harmonic mean over directions.", "The distance to the next band is the least at one k-point, among the states within 0.1 eV of the edge.", "The moments are held in their order, which a real crystal may have lost at 300 K. Another order, even of nearly the same energy, can halve or double a heavy mass.", "These masses can depend strongly on the U, and with the same U two codes differed by a quarter in one of our tests. Real carriers in such a crystal may hop as small polarons, which are left out.", "The remaining notes are on the crystal's structure and ground state.", "In our tests on oxides, the gap in r²SCAN with a U missed measured ones by 0.5 eV on average, and was about as often too wide as too narrow.", "r²SCAN+U can choose the wrong magnetic order, or give one to a crystal that really has none."], "caution": "Some of these results are doubtful; see the notes after them.", "values": {"electron_mass_mₑ": 5.0, "electron_masses_by_direction_mₑ": {"along c": 3.9, "along a": 4.3, "along b": 9.3}, "electron_density_of_states_mass_mₑ": 3.7, "effective_density_of_conduction_states_at_300_K_per_cm3": 1.8e+20, "distance_to_the_next_conduction_band_of_its_spin_eV": 1.93, "hole_mass_mₑ": 3.2, "hole_masses_by_direction_mₑ": {"along a": 1.9, "along c": 2.9, "along b": 14}, "hole_density_of_states_mass_mₑ": 8.0, "effective_density_of_valence_states_at_300_K_per_cm3": 5.7e+20, "distance_to_the_next_valence_band_of_its_spin_eV": 0.0}, "structure": {"cell": {"a": 5.776, "b": 13.111, "c": 5.766}, "sites": [["Ba", "4i", 0, 0.3547, 0], ["Ba", "4j", 0, 0.1424, 0.5], ["Ni", "2a", 0, 0, 0], ["Sb", "2c", 0.5, 0, 0.5], ["O", "4i", 0, 0.1487, 0], ["O", "4j", 0, 0.3473, 0.5], ["O", "8o", 0.2557, 0, 0.2549]], "relaxed_in": "r²SCAN+U (U = 2.4 eV on Ni)", "starting_structure": "a calculated one, made by putting other elements into a structure from the Materials Project or the Crystallography Open Database and relaxing it with the learned potential PET-OMat"}, "ground_state": {"method": "r²SCAN+U", "program": "dft", "energy_above_hull_meV_per_atom": 0, "magnetic_order": "antiferromagnetic"}, "notes_on_the_results": {"notes": ["The gap of these bands, 0.77 eV, is well under HSE06's, 2.04, but HSE06 can overstate the gaps of such compounds, so either may be the nearer.", "The magnetic cell is twice as large as the crystal's primitive cell. That folds the bands, so the next band can be the same one, brought from another wavevector."], "on_the_method": {"known_error": "We have no test on magnets or on bands as narrow as its electrons' and holes', whose masses depend strongly on the functional and the U, and whose real carriers often hop as small polarons."}}, "run_times": {"this_property": ["r²SCAN+U single point with band energies, 6 runs (28 atoms, 128 k-points, spin-polarised): from 37 s (bands at 10 k-points) to 5.3 min (bands at 277 k-points) on 16 vCPUs (AMD EPYC), summing to 13 min.", "BoltzTraP2, band interpolation and Boltzmann transport (28 atoms, 18 bands, 558 irreducible k-points): 23 s on 4 vCPUs (Intel Xeon).", "Together these used 3.6 vCPU-hours."]}}